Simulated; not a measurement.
{"film": "amorphous InGaZnO₄ of low density (5.53 g/cm³)", "defect": "one F in place of an O", "method": "Plane-wave PAW DFT in our DFT code, at the one k-point (¼, ¼, ¼) and at the film's own fixed lattice. r²SCAN found the structures, with the middle of a smooth cutoff at 330 eV in the searches and then at 540 eV. HSE06, DD-PBE0 and HISS are single points at those structures, at 510 eV. DD-PBE0 has 1/ε∞ = 0.292 of exact exchange, by the film's calculated ε∞, and HISS is a double range-separated hybrid. An even number of electrons was relaxed without spin, and then tested for a lower magnetic state in r²SCAN, but not in the hybrids. \"HSE06, relaxed\" is no single point, but has each structure converged again in HSE06. At each charge DFT relaxed starting structures about the site. Where a first round of those gave a form of the wanted sort, with an even number of electrons, a learned potential proposed more. The lowest form of that sort was taken, which needn't be the lowest in the cell. Where hops were searched, it then settled, step by step, into any lower minimum that it reaches with its charge kept, either over less than 0.2 eV or, if that minimum is no hop away, by a way no higher than its lowest hop. The film wasn't annealed about it. At +1 it's the ion F⁻ at the chosen O's site, or within 2.5 Å of it. At −1, r²SCAN searched for a form that traps two further electrons on metals, of which one lies within 4.2 Å of that site or of the ion. Where there is none, or the level (+1/−1) lies over the conduction edge, it's a shallow donor as far as this search shows, and any such trap is at most metastable. Its starts had the ion at or beside its site, so that form and level are for an ion that has had no time to diffuse away. Parting into a neutral vacancy and a distant ion is often lower, and is estimated apart, where both were calculated. That adds the vacancy's formation energy to that of the added ion that is its cell's lowest in r²SCAN, with no interaction or barrier. Charge 0 wasn't searched, since all three traps of one electron that we tested gave it to the band in a larger cell. A formation energy has the Fermi level at the same method's conduction edge, counts F from ½F₂ and O from ½O₂ at rest, and has Kumagai and Oba's correction for a charge's images. A level (q/q′) is the Fermi level at which those charges' lowest forms tie. Unless they say otherwise, levels are counted from the same method's conduction edge in the perfect cell, with its atoms at rest, so a positive one is in the band. The valence edge is that cell's highest filled level, and a level under it means that the holes would rather be in the band. Two charges' forms may lie at different places, and what is calculated from both then includes the energy of that move. A site that has no such form, as one that traps nothing, has no value. Two sites that lead to one form count once. Each quantity is over the sites that have it in all the methods shown, if there are at least four, and a method that lacks over a fifth of its sites isn't shown. Any groups are by the metals about the defect's anion, or for a level or a filling about the O that was taken out.", "film's_making": "The film is modelled by 8 cubic, periodic and stoichiometric cells of 168 atoms, with no surface and no hydrogen of their own. A learned potential cooled each from a melt, at 10 K/ps from 1,900 to 700 K, in a swollen box that it then released, which left it less dense, with wider voids. r²SCAN relaxed the cells to zero pressure, though a cube keeps a shear stress of about 1 GPa, and aged them: it put a vacancy (neutral, and +2) or a proton at each O, or a hydride beside each metal atom, relaxed, undid that and relaxed again, and kept any form that was over 0.04 eV lower with no O–O or metal–metal bond. A wider search can still find lower ones. A sputtered or ALD film isn't made so, and its structure may differ.", "known_errors": {"levels": "At 30 sites of ten such defects in three compositions, r²SCAN's search was repeated with up to twice the starts and other random shakes. Of their 55 forms, 51 kept their energy within 0.05 eV. The other four differed by 0.3 to 0.5 eV (20 to 35% of r²SCAN's mean gap), two each way, so a search can miss a lower form. The two that fell were among the five traps beside F or Cl, so the level (+1/−1) may well be too high, there by 0.15 eV. In cells four times as large, relaxed again in r²SCAN at the lower cutoff and with no new search, 55 formation energies moved by 0.13 eV, and 39 levels by 0.12 (root mean squares; both about 9% of that gap). Those of charged added O, of two holes and of two trapped electrons moved by up to 0.5. At the same structures, 16 r²SCAN levels differed in VASP by 0.04 eV, and 47 formation energies by 0.08 (root mean squares; 3 and 6% of that gap). From each method's conduction edge, 27 two-electron levels of added O, and of N, F or Cl in an O's place, lay on average 0.60 eV higher in r²SCAN than in the RPA with G₀W₀'s edge, and 0.42 higher in HSE06 (20 and 14% of G₀W₀'s gap). DD-PBE0's and HISS's differed from the RPA's by 2 and 4% of it (root mean squares)."}, "lab_check": {"levels": "No energy or level of this defect in an amorphous film was compared with a measurement, so those and their trends with composition are unchecked. In crystals, the enthalpies of making ZnF₂ and GaF₃ from their metals' oxides and F₂, with O₂ given off, were compared with measured ones, at 298 K and with r²SCAN's harmonic modes. HSE06's were 2.5% off (0.05 eV for each F; a root mean square), within our bar of 0.2 eV, r²SCAN's and DD-PBE0's 3%, and HISS's 6%. In crystalline In₂O₃ and ZnO, r²SCAN's search found no form that traps further electrons. That agrees with measured films of In₂O₃ and (Mg,Zn)O, in which F is a shallow donor, though most of their F gives no carrier. HSE06's gap of amorphous InGaZnO₄ is 21% under measured ones, and DD-PBE0's and HISS's are 8 to 9% over."}, "density_g/cm³": 5.53, "sites": "16 in 8 cells, each an O that was chosen at random, apart from its cell's others", "of_which_had_their_hops_searched,_and_so_could_settle_lower": 14, "mean_gap_eV": {"r²SCAN": 1.37, "HSE06": 2.52, "DD-PBE0": 3.63, "HISS": 3.42, "HSE06, relaxed": 2.6}, "sites_with_a_form_from_r²SCAN's_search,_by_charge": {"+1": 16, "−1": 16}, "sites_with_both_even_charges,_by_the_stablest_at_the_conduction_edge": {"r²SCAN": {"+1": 16}, "HSE06": {"+1": 16}, "DD-PBE0": {"+1": 11, "−1": 5}, "HISS": {"+1": 14, "−1": 2}, "HSE06, relaxed": {"+1": 14}}, "the level (+1/−1) from the conduction edge, in eV": {"sites": 14, "mean": {"r²SCAN": 0.72, "HSE06": 0.51, "DD-PBE0": 0.09, "HISS": 0.28, "HSE06, relaxed": 0.47}, "standard_deviation": {"r²SCAN": 0.24, "HSE06": 0.26, "DD-PBE0": 0.27, "HISS": 0.29, "HSE06, relaxed": 0.26}, "least": {"r²SCAN": 0.3, "HSE06": 0.08, "DD-PBE0": -0.36, "HISS": -0.2, "HSE06, relaxed": 0.06}, "most": {"r²SCAN": 1.12, "HSE06": 0.94, "DD-PBE0": 0.49, "HISS": 0.68, "HSE06, relaxed": 0.9}, "note": "At 8 of the 14 the trap is shallow in r²SCAN, and a larger cell may not hold it."}, "the formation energy at charge +1, in eV": {"sites": 15, "mean": {"r²SCAN": -1.1, "HSE06": -0.89, "DD-PBE0": -0.46, "HISS": -0.59, "HSE06, relaxed": -0.85}, "most": {"r²SCAN": -0.28, "HSE06": -0.04, "HISS": 0.32, "HSE06, relaxed": -0.01}, "HSE06's_mean_by_the_metals": {"In2Zn": "-1.16 at 3 sites", "InGaZn": "-0.42 at 4 sites", "InZn": "-1.05 at 3 sites"}}, "the formation energy at charge −1, in eV": {"sites": 14, "mean": {"HSE06": 0.14, "DD-PBE0": -0.28, "HISS": -0.03, "HSE06, relaxed": 0.1}, "standard_deviation": {"r²SCAN": 0.5, "HSE06": 0.51, "DD-PBE0": 0.52, "HISS": 0.56, "HSE06, relaxed": 0.5}, "least": {"HSE06": -0.67, "DD-PBE0": -1.14, "HISS": -1.03, "HSE06, relaxed": -0.71}, "most": {"r²SCAN": 1.22, "DD-PBE0": 0.59, "HISS": 0.88, "HSE06, relaxed": 1.01}, "note": "At 8 of the 14 the trap is shallow in r²SCAN, and a larger cell may not hold it."}, "the Fermi level at which the ion at charge +1 would take two electrons and part into a neutral vacancy and a distant ion, from the conduction edge, in eV": {"sites": 14, "mean": {"r²SCAN": 0.57, "DD-PBE0": -0.06, "HISS": 0.13, "HSE06, relaxed": 0.34}, "standard_deviation": {"HSE06": 0.19, "DD-PBE0": 0.2, "HISS": 0.22, "HSE06, relaxed": 0.19}, "least": {"r²SCAN": 0.32, "HSE06, relaxed": 0.07}, "most": {"r²SCAN": 0.94, "HSE06": 0.81, "DD-PBE0": 0.42, "HISS": 0.66, "HSE06, relaxed": 0.79}, "note": "At 2 of the 14 the vacancy is shallow in r²SCAN."}, "the energy of filling the same site's vacancy from ½F₂, from charge 0 to +1, with electrons at the conduction edge, in eV": {"sites": 13, "mean": {"r²SCAN": -4.68, "HSE06": -4.28, "DD-PBE0": -3.94, "HISS": -4.4, "HSE06, relaxed": -4.23}, "standard_deviation": {"r²SCAN": 0.27, "HSE06": 0.32, "HISS": 0.35, "HSE06, relaxed": 0.32}, "least": {"r²SCAN": -5.17, "HSE06": -4.86, "DD-PBE0": -4.52, "HISS": -4.97, "HSE06, relaxed": -4.81}, "most": {"r²SCAN": -4.21, "HSE06": -3.77, "DD-PBE0": -3.42, "HISS": -3.86, "HSE06, relaxed": -3.73}}, "the energy of filling the same site's vacancy from ½F₂, from charge +2 to +1, with electrons at the conduction edge, in eV": {"sites": 13, "mean": {"r²SCAN": -4.56, "HSE06": -4.62, "DD-PBE0": -5.18, "HISS": -5.37, "HSE06, relaxed": -4.64}, "standard_deviation": {"r²SCAN": 0.46}, "least": {"r²SCAN": -5.3, "HSE06": -5.33, "DD-PBE0": -5.89, "HISS": -6.05, "HSE06, relaxed": -5.35}, "most": {"r²SCAN": -3.85, "HSE06": -3.96, "DD-PBE0": -4.55, "HISS": -4.76, "HSE06, relaxed": -3.98}}}